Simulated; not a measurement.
{"material": "amorphous Sb₂₉Ge₂₆Te₂₄Se₂₁", "family": "infrared chalcogenide glasses", "design": {"base": "Se", "second": "Sb", "second_percent": 29, "third": "Te", "third_percent": 24, "fourth": "Ge", "fourth_percent": 26}, "nominal_atomic_percent": {"Ge": 26.0, "Sb": 29.0, "Se": 21.0, "Te": 24.0}, "method": "One cell of this glass, which learned potentials quenched from the melt and DFT then relaxed. One cell's values scatter about the glass's. The melts were cooled under a load, which was chosen to bring six trial glasses near their measured densities. So fast a quench leaves more disorder than a real glass has, and the composition may really crystallise or unmix. VASP then calculated the cells in r²SCAN+rVV10 at one k-point, without spin. A cell counts as relaxed if no force is over 0.15 eV/Å. A learned potential proposes how the ions follow a strain or a field, and directions in which it slides are pinned. That can leave one cell's modulus a fifth too high. The moduli are Voigt's averages, an upper bound. Neighbours are counted within 0.4 Å of the sum of their covalent radii but not across four-membered rings, and their means are over the atoms. The mean bond length averages each kind of bond's median. The formation energy is from the elements' crystals and molecules, whose runs had their own cutoff and k-meshes, with no correction. The electrons' responses are plain r²SCAN's. The spectrum is of independent electrons on a finer mesh, with the empty bands raised by HSE06's shift. Tauc's line is fitted where α is 100,000 to 400,000 per cm. The index is at 1550 nm, from that spectrum alone. The index leaves out the defects' absorption, below the Tauc gap or under 0.25 eV in r²SCAN. A nearly gapless cell's index can be a fifth from the others'.", "check_against_measurements": {"summary": "Against measurements on chalcogenide films and glasses, this method's mean error, and its root-mean-square error in a change, were: density 3% low and 4% (32 cases, and 1 with no value); Young's modulus 14% low and 20% (32 cases); index 7% high and 11% (18 cases); dielectric constant κ 4% high and 24% (8 cases, and 2 with no value); Tauc gap 22% low and 29% (27 cases). Over amorphous materials of all sorts, they were 1% high and 2% for 50 bond lengths, and 1% high and 13% for 53 coordination numbers. Between like materials the Tauc gap did no better than predicting no change. There were too few cases to judge dielectric constant κ. No formation energy or thermal conductivity was compared.", "properties": {"density": {"bar": "met", "least_change_taken_as_resolved": "10%"}, "Young's modulus": {"bar": "missed, with an error in a change of 20%, against a bar of 13% and 44% for predicting no change", "least_change_taken_as_resolved": "22%"}, "refractive index": {"bar": "missed, with an error in a change of 11%, against a bar of 3.5% and 22% for predicting no change", "least_change_taken_as_resolved": "13%"}, "mean bond length": {"bar": "missed, with an error in a change of 2.7% among films, against a bar of 2% and 22% for predicting no change", "least_change_taken_as_resolved": "4%"}, "mean coordination number": {"bar": "missed, with an error in a change of 13% (15% among films), against a bar of 10% and 69% for predicting no change", "least_change_taken_as_resolved": "17%"}}, "failed": {"Tauc gap, between like materials": "an error in a change of 29%, against a bar of 9% and 24% for predicting no change"}}, "doubts": ["Its gap in r²SCAN is under 0.25 eV on the spectrum's finer mesh, and defect levels often inflate such a cell's ε∞, which here is 16.8."], "atoms_in_the_cell": {"Ge": 25, "Sb": 28, "Se": 20, "Te": 23}, "density_g_per_cm3": 5.432, "youngs_modulus_gpa": 28.267, "mean_coordination": 2.854, "mean_bond_length_angstrom": 2.669, "formation_energy_ev_per_atom": -0.014, "static_dielectric_constant": 27.381, "refractive_index": 4.441, "tauc_gap_ev": 0.638, "bulk_modulus_gpa": 19.653, "shear_modulus_gpa": 11.215, "electronic_dielectric_constant": 16.835, "hse06_gap_between_levels_at_gamma_ev": 0.494, "failures": [], "structure_from_the_learned_potential": {"cubic_cell_side_angstrom": 14.353, "positions_angstrom": {"Ge": [[4.28, 12.679, 7.093], [14.047, 0.243, 7.723], [12.213, 9.88, 5.461], [13.249, 0.903, 11.753], [5.87, 7.739, 0.216], [4.511, 3.113, 3.822], [5.736, 13.926, 2.268], [9.992, 3.281, 6.451], [2.01, 5.59, 1.248], [2.963, 3.601, 5.826], [2.901, 6.101, 5.201], [1.901, 0.877, 2.342], [4.948, 6.96, 4.115], [5.376, 2.241, 9.084], [2.527, 14.192, 13.087], [11.939, 12.005, 4.104], [3.572, 3.634, 10.066], [7.406, 12.222, 11.03], [14.083, 6.735, 13.468], [8.343, 8.019, 0.49], [9.055, 3.918, 0.367], [1.371, 11.773, 6.615], [12.803, 13.245, 0.324], [4.698, 1.114, 12.45], [5.611, 14.137, 8.639]], "Sb": [[12.227, 1.3, 1.496], [8.445, 2.661, 2.653], [10.676, 7.471, 9.105], [8.121, 12.186, 5.495], [9.702, 14.287, 2.109], [3.441, 6.845, 12.002], [2.261, 8.001, 6.98], [10.749, 2.285, 13.498], [8.754, 0.163, 13.72], [2.017, 0.58, 8.997], [6.296, 1.406, 0.38], [11.628, 5.005, 10.302], [10.072, 6.928, 3.368], [2.645, 11.701, 14.098], [13.254, 1.338, 5.378], [9.467, 9.773, 13.19], [7.04, 2.301, 11.172], [7.43, 4.842, 12.798], [13.711, 10.13, 12.007], [8.897, 0.04, 10.669], [4.905, 5.272, 14.15], [7.512, 5.629, 8.199], [13.39, 5.767, 4.011], [12.457, 3.872, 7.69], [10.322, 6.219, 0.577], [8.457, 8.194, 10.944], [0.985, 8.254, 10.405], [4.943, 9.024, 7.537]], "Se": [[6.4, 7.589, 5.931], [13.577, 12.265, 7.47], [3.619, 2.527, 1.676], [12.348, 8.373, 13.331], [0.19, 11.489, 0.602], [4.423, 5.816, 9.679], [2.587, 13.673, 5.74], [1.037, 13.759, 11.158], [3.385, 3.207, 12.417], [0.935, 1.034, 0.056], [1.657, 7.794, 14.348], [2.774, 11.466, 8.551], [1.42, 6.837, 3.422], [7.909, 14.043, 8.108], [5.236, 10.932, 5.78], [12.007, 13.188, 12.42], [9.284, 5.641, 6.339], [0.09, 5.967, 11.205], [5.121, 12.819, 10.594], [8.408, 8.824, 2.737]], "Te": [[1.427, 9.81, 4.948], [12.797, 9.371, 9.372], [13.289, 6.466, 6.723], [7.399, 11.941, 2.666], [8.279, 10.476, 9.313], [9.527, 9.761, 5.933], [9.14, 3.62, 9.514], [10.411, 13.876, 5.168], [7.261, 11.546, 13.542], [14.09, 13.469, 3.73], [11.087, 11.567, 1.589], [0.748, 3.148, 4.216], [5.141, 9.038, 12.407], [10.922, 3.512, 3.794], [13.79, 4.714, 0.651], [12.057, 0.916, 9.243], [12.43, 8.506, 3.079], [6.139, 3.472, 6.947], [5.84, 0.879, 4.525], [4.599, 8.825, 2.281], [3.359, 12.754, 2.277], [1.178, 3.259, 9.121], [6.318, 4.977, 3.058]]}}, "structure_relaxed_by_dft": {"cubic_cell_side_angstrom": 14.386, "positions_angstrom": {"Ge": [[4.277, 12.741, 7.157], [13.993, 0.23, 7.691], [12.416, 9.688, 5.378], [13.223, 0.945, 11.713], [5.888, 7.796, 0.197], [4.612, 3.114, 3.993], [5.811, 13.923, 2.422], [10.065, 3.253, 6.531], [1.923, 5.458, 1.015], [3.091, 3.634, 6.012], [2.996, 6.088, 5.204], [1.907, 0.924, 2.411], [4.979, 7.07, 4.091], [5.265, 2.262, 9.168], [2.556, 14.351, 13.097], [12.064, 11.875, 4.041], [3.544, 3.743, 10.189], [7.26, 12.278, 11.111], [13.976, 6.822, 13.395], [8.356, 8.06, 0.368], [9.197, 3.799, 0.439], [1.379, 11.8, 6.55], [12.789, 13.201, 0.244], [4.71, 1.281, 12.731], [5.592, 14.209, 8.703]], "Sb": [[12.287, 1.244, 1.386], [8.604, 2.627, 2.803], [10.555, 7.502, 9.193], [8.286, 11.923, 5.595], [9.781, 14.359, 2.255], [3.192, 6.89, 12.008], [2.195, 8.041, 6.872], [10.814, 2.221, 13.436], [8.825, 0.081, 13.864], [1.95, 0.656, 8.939], [6.407, 1.382, 0.539], [11.663, 5.061, 10.302], [10.134, 7.024, 3.341], [2.737, 11.847, 14.063], [13.281, 1.184, 5.238], [9.425, 9.865, 13.085], [6.895, 2.188, 11.309], [7.475, 4.707, 13.015], [13.742, 10.17, 11.722], [8.834, 0.043, 10.787], [5.182, 5.188, 0.389], [7.593, 5.693, 8.23], [13.498, 5.713, 3.946], [12.563, 3.951, 7.703], [10.329, 6.2, 0.504], [8.31, 8.245, 10.943], [1.234, 8.305, 10.404], [4.891, 9.036, 7.534]], "Se": [[6.436, 7.71, 5.9], [13.616, 12.236, 7.441], [3.699, 2.595, 1.867], [12.342, 8.57, 13.199], [0.268, 11.529, 0.433], [4.336, 5.94, 9.701], [2.59, 13.743, 5.757], [1.06, 13.896, 11.15], [3.512, 3.433, 12.595], [1.054, 1.181, 0.087], [1.527, 7.783, 0.001], [2.733, 11.477, 8.532], [1.572, 6.65, 3.311], [7.911, 14.168, 8.221], [5.229, 10.995, 5.832], [12.045, 13.193, 12.357], [9.136, 5.488, 6.161], [0.015, 6.118, 11.088], [4.998, 12.935, 10.676], [8.447, 8.85, 2.614]], "Te": [[1.497, 9.869, 4.813], [12.41, 9.574, 9.248], [13.256, 6.527, 6.641], [7.423, 11.895, 2.793], [8.097, 10.568, 9.327], [9.705, 9.465, 5.806], [9.122, 3.758, 9.694], [10.544, 13.654, 5.322], [7.102, 11.462, 13.573], [14.238, 13.371, 3.636], [11.189, 11.486, 1.502], [0.84, 3.074, 4.419], [4.982, 8.989, 12.43], [11.078, 3.583, 3.928], [13.562, 4.793, 0.544], [11.985, 0.872, 9.226], [12.622, 8.387, 2.93], [6.178, 3.526, 7.082], [5.906, 0.869, 4.681], [4.579, 8.888, 2.233], [3.379, 12.845, 2.267], [1.14, 3.334, 9.187], [6.452, 5.096, 3.062]]}}, "run_times": ["melt and quench on a learned NEP in LAMMPS, and an anneal on PET-MAD-S 1.6, 6 runs (96 to 104 atoms): 1,191 to 1,298 s each on 4 vCPUs (AMD EPYC).", "r²SCAN+rVV10 relaxation in VASP, 6 runs (96 to 104 atoms): 728 to 2,302 s each on 16 vCPUs (AMD EPYC, Intel Xeon).", "r²SCAN response to a field in VASP, 3 runs (96 to 104 atoms): 2,495 to 3,236 s each on 16 vCPUs (AMD EPYC).", "r²SCAN+rVV10 force constants in VASP, 3 runs (96 to 104 atoms): 462 to 716 s each on 16 vCPUs (AMD EPYC, Intel Xeon).", "r²SCAN+rVV10 elastic constants in VASP, 6 runs (96 to 104 atoms): 684 to 1,491 s each on 16 vCPUs (AMD EPYC, Intel Xeon).", "HSE06 levels in VASP, 4 runs (96 to 104 atoms): 179 to 199 s each on 16 vCPUs (AMD EPYC).", "r²SCAN optical spectrum in VASP, 4 runs (96 to 104 atoms): 430 to 673 s each on 16 vCPUs (AMD EPYC, Intel Xeon).", "r²SCAN response to a field in VASP, with no result: 79 s on 16 vCPUs (AMD EPYC)."]}